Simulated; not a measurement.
{"formula": "Ca4Sb2Te", "space_group": "I-42d", "property": "Seebeck coefficient against doping and temperature", "of": {"carriers": "electrons"}, "method": {"name": "Boltzmann equation at a constant relaxation time, on r²SCAN's bands with spin–orbit coupling and without rVV10", "program": "The DFT code and BoltzTraP2 26.3.1", "known_error": "In our only tests with gaps over 1 eV in r²SCAN, on three oxides and TiCoSb, whose gaps reach 2.2 eV, it fell short of all 14 measured coefficients, typically by a third."}, "notes": ["BoltzTraP2 interpolated the bands from 138 k-points that symmetry leaves distinct, and misses further points near the edges by about 3 meV.", "Each mass is that of one parabolic band with as many electrons and the same conductivity or Seebeck coefficient.", "The values without an axis are for grains of all orientations side by side.", "While one sign of carrier conducts, the coefficient depends on how the relaxation time changes with energy, and not on its length. The second set of values has scattering in proportion to the density of states, which in doped crystals missed measurements by more, nearly always falling short, and sometimes had the wrong sign.", "Doping only moves the Fermi level in the static crystal's bands, which is crude at 10²¹ per cm³. Phonon drag and polarons are left out, and whether the crystal can be so doped or so heated isn't calculated.", "The remaining notes are on the crystal's structure and ground state.", "The gap in r²SCAN+rVV10 is typically 20 to 30% too narrow, by our tests.", "With spin–orbit coupling a gap in r²SCAN+rVV10 is usually too narrow, so it needn't be nearer the real one than the gap without."], "caution": "Some of these results are doubtful; see the notes after them.", "values": {"net_doping_per_cm3": [1e+18, 1e+19, 1e+20, 1e+21], "seebeck_coefficient_microvolt_per_K": {"300 K": [-683, -485, -289, -114], "600 K": [-771, -573, -376, -187], "900 K": [-805, -616, -418, -223]}, "seebeck_coefficient_with_scattering_by_density_of_states_microvolt_per_K": {"300 K": [-624, -426, -233, -65], "600 K": [-720, -522, -325, -142], "900 K": [-533, -577, -383, -194]}, "seebeck_coefficient_by_axis_microvolt_per_K": {"a": {"300 K": [-677, -479, -283, -104], "600 K": [-762, -564, -366, -178], "900 K": [-798, -611, -413, -219]}, "c": {"300 K": [-694, -496, -301, -132], "600 K": [-787, -589, -391, -200], "900 K": [-815, -624, -426, -229]}}, "conductivity_over_relaxation_time_1e18_per_ohm_m_s": {"300 K": [0.02, 0.2, 2.0, 16], "600 K": [0.014, 0.14, 1.4, 13], "900 K": [0.011, 0.11, 1.1, 11]}, "conductivity_over_relaxation_time_by_axis_1e18_per_ohm_m_s": {"a": {"300 K": [0.02, 0.2, 2.0, 15], "600 K": [0.013, 0.13, 1.3, 11], "900 K": [0.01, 0.1, 1.0, 9.4]}, "c": {"300 K": [0.02, 0.2, 2.0, 17], "600 K": [0.016, 0.16, 1.6, 15], "900 K": [0.014, 0.14, 1.3, 13]}}, "undoped_seebeck_coefficient_microvolt_per_K": {"900 K": 481}, "undoped_seebeck_coefficient_with_scattering_by_density_of_states_microvolt_per_K": {"900 K": 742}, "undoped_seebeck_coefficient_by_axis_microvolt_per_K": {"a": {"900 K": 524}, "c": {"900 K": 384}}, "undoped_conductivity_over_relaxation_time_1e18_per_ohm_m_s": {"900 K": 0.0021}, "undoped_conductivity_over_relaxation_time_by_axis_1e18_per_ohm_m_s": {"a": {"900 K": 0.0021}, "c": {"900 K": 0.0019}}, "undoped_carriers_of_each_sign_per_cm3": {"900 K": 3.5e+16}, "fermi_level_above_the_conduction_band_bottom_eV": {"300 K": [-0.15, -0.09, -0.02, 0.06], "600 K": [-0.35, -0.23, -0.11, 0.02], "900 K": [-0.58, -0.4, -0.22, -0.03]}, "conductivity_mass_in_electron_masses": {"300 K": [1.4, 1.4, 1.4, 1.8], "600 K": [2.0, 2.0, 2.0, 2.2], "900 K": [2.5, 2.5, 2.5, 2.7]}, "seebeck_mass_in_electron_masses": {"300 K": [4.3, 4.3, 4.3, 4.2], "600 K": [4.3, 4.3, 4.3, 4.3], "900 K": [4.0, 4.0, 4.0, 3.9]}, "highest_power_factor_over_relaxation_time_1e10_W_per_m_K2_s": {"300 K": 23, "600 K": 44, "900 K": 53}, "doping_at_that_power_factor_per_cm3": {"300 K": 5e+20, "600 K": 1e+21, "900 K": 1e+21}, "seebeck_coefficient_at_that_power_factor_microvolt_per_K": {"300 K": -166, "600 K": -187, "900 K": -223}, "gap_of_these_bands_eV": 1.4}, "structure": {"cell": {"a": 9.439, "c": 9.434}, "sites": [["Ca", "16e", 0.0753, 0.1745, 0.3075], ["Sb", "8d", 0.3686, 0.25, 0.125], ["Te", "4a", 0, 0, 0]], "relaxed_in": "r²SCAN+rVV10", "starting_structure": "a calculated one from the Alexandria database"}, "ground_state": {"method": "r²SCAN+rVV10", "program": "dft", "energy_above_hull_meV_per_atom": 0, "magnetic_order": "none"}, "notes_on_the_results": {"notes": ["The undoped crystal's own electrons and holes change the coefficient by 10 μV/K or more up to 10¹⁸ per cm³ at 900 K, and the second set's often at heavier doping and lower temperature too. Those values hang on the gap, and on giving electrons and holes the same relaxation time. r²SCAN usually makes a gap too narrow. HSE06 gives these bands a gap of 1.66 eV.", "The bands have a gap of 1.40 eV, against a gap of 1.59 eV without spin–orbit coupling.", "Within 0.3 eV of their bottom, the conduction bands have minima at a point near k = (0.73, 0.27, 0.17) (8 valleys), at a point near k = (0.67, 0.33, 0) (4 valleys, 0.03 eV higher), at the zone-boundary point k = (1, 0, 0) (one valley, shared by 2 bands, 0.12 eV higher), at the zone-boundary point k = (1, 0, 0) (one valley, 0.19 eV higher) and further off at other points. Here k is in the reciprocal axes of the conventional cell. Valleys with a barrier of under 15 meV between them count as one.", "The undoped values hang on the gap, and the coefficient above all on the assumption that electrons and holes have the same relaxation time. At 900 K they hold only for a perfect crystal, since a real one's defects can outnumber so few carriers. At 900 K the coefficient can be tens of μV/K off, since the sums count no state over 18 kT from the Fermi level. At 300 and 600 K the gap is too wide for the sums to give them.", "The highest power factor is sought among the dopings of 10¹⁷ to 10²¹ per cm³ that give the coefficient the carriers' own sign, and leave the Fermi level within 0.5 eV of the gap. At 600 and 900 K it is still rising at one of those limits."]}, "run_times": {"this_property": ["r²SCAN single point, 2 runs (14 atoms): 10 s (3×3×3 k-mesh) and 27 s (5×5×5 k-mesh) on 4 vCPUs (Intel Xeon 6975P-C).", "r²SCAN single point with band energies (14 atoms, 3×3×3 k-mesh, bands at 42 k-points): 25 s on 4 vCPUs (AMD EPYC 9R45).", "r²SCAN single point with band energies (14 atoms, 3×3×3 k-mesh, bands at 16 k-points): 3 s on one H100 GPU.", "r²SCAN+SOC single point with band energies, 3 runs (14 atoms, 3×3×3 k-mesh): from 33 s (bands at 18 k-points) to 2.3 min (bands at 110 k-points) on 16 vCPUs (AMD EPYC), summing to 3.8 min.", "BoltzTraP2, band interpolation and Boltzmann transport (14 atoms, 30 bands, 138 irreducible k-points): 6 s on 4 vCPUs (Intel Xeon).", "BoltzTraP2, band interpolation and search for valleys (14 atoms, 30 bands, 138 irreducible k-points): 3 s on 4 vCPUs (Intel Xeon).", "Together these used 66 vCPU-minutes and 3 s of an H100."]}}